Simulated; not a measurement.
{"formula": "Sr2UNpN6", "space_group": "C2/m", "property": "optical response and colour of a metal", "method": {"name": "r²SCAN", "program": "dft", "known_error": "In our tests on 21 metals, its reflectance near 633 nm missed the measured one by 4 percentage points in the median, but by 19 to 28 in copper, TiN and AuAl₂, and in an earlier test by 38 in VN."}, "notes": ["The spectrum is that of independent particles, without local fields or spin–orbit coupling. The free electrons' damping isn't calculated, but taken as 0.1 eV. The transitions between bands are smeared by 0.1 eV, and their lifetimes, which would smooth peaks and dips, are left out.", "A reflectance is a flat surface's at normal incidence, and the colour is that of its mirror reflection in daylight. They and ε are means over polarisations. The film is free-standing and has that mean ε, and the sunlight is AM1.5G. The sphere is far smaller than the wavelength, and a value for a range is a mean over photon energy.", "The lowest plasmon is taken as the first energy at which ε₁ rises through zero with an ε₂ under 2, or under 5 if that zero is sharp. The strongest peak of energy loss can lie far higher.", "The remaining notes are on the crystal's structure and ground state.", "In our tests against measurement, r²SCAN bound U₂N₃ too strongly, by 0.12 to 0.15 eV per atom, though it had UN's formation energy right.", "DFT can miss strong correlation in the 5f bands of uranium and neptunium, so the real states at the Fermi level may be quite different."], "caution": "The crystal's structure or ground state is in some doubt; see the notes after the results.", "values": {"unscreened_plasma_energy_of_free_electrons_eV": 2.69, "least_unscreened_plasma_energy_over_polarisations_eV": 1.95, "polarisation_of_plasmon_and_onset": "in the direction in which the crystal conducts best", "lowest_plasmon_eV": 1.05, "interband_onset_eV": null, "width_of_clear_window_above_plasmon_eV": 0.37, "reflectance_percent": {"450 nm": 30, "550 nm": 36, "633 nm": 36, "650 nm": 35}, "permittivity_at_633_nm": {"ε1": 10, "ε2": 7.7}, "interband_ε2": {"0.5 eV": 8.8, "0.75 eV": 2.8, "1 eV": 0.65, "1.25 eV": 0.27, "1.5 eV": 1.9, "2 eV": 8.1, "3 eV": 5.7, "5 eV": 7.7}, "colour_CIELAB": {"L*": 66, "a*": -1, "b*": 7, "C*": 7}, "sunlight_absorbed_by_an_opaque_piece_percent": 66, "daylight_through_a_10_nm_film_percent": 42, "width_of_hyperbolic_range_eV": 0.16, "absorption_of_a_small_sphere_in_water_um2_per_um3": {"400 to 700 nm": 13, "700 to 1350 nm": 5.6}, "mean_interband_ε2_from_800_to_2500_nm": 2.1}, "structure": {"cell": {"a": 10.24, "b": 5.949, "c": 6, "beta": 124.78}, "sites": [["Sr", "4i", 0.2515, 0, 0.7547], ["U", "2a", 0, 0, 0], ["Np", "2d", 0, 0.5, 0.5], ["N", "4i", 0.2745, 0, 0.3281], ["N", "8j", 0.0285, 0.2435, 0.7857]], "relaxed_in": "r²SCAN", "starting_structure": "a calculated one from the Alexandria database"}, "ground_state": {"method": "r²SCAN", "program": "dft", "energy_above_hull_meV_per_atom": 77, "magnetic_order": "none"}, "notes_on_the_results": {"notes": ["The free electrons' plasma energy is 2.69 eV (3.0 at 3° from c, 3.0 along b and 1.9 nearly perpendicular to the bc plane). The plasmon is given for light polarised in the direction in which the crystal conducts best. With the transitions between bands, the lowest plasmon lies at 1.05 eV, where that polarisation's ε₁ rises through zero and ε₂, with the free electrons' part, is 1.5.", "Up to 8 eV, the mean ε₂ of the transitions between bands has local peaks of 9.9 at 2.2 eV and 8.6 at 5.5 eV. For light polarised in the direction in which the crystal conducts best, the ε₂ of the transitions between bands is already over 1 at 0.3 eV, the lowest energy that is looked at, so no onset is given. But it falls under 1 higher up. Counting only energies below 5 eV, it stays there longest from 0.92 eV, and that stretch ends at 1.42 eV. It stays under 1 from the plasmon up to 1.42 eV, which is a clear window of 0.37 eV.", "Between 0.5 and 5 eV, a small sphere of it in water absorbs with its most prominent peak at 0.95 eV, where its cross-section for each volume is 32 μm² per μm³ and ε is −3.0 + 1.9i for the polarisation that absorbs most. The sphere's plasmon needs ε₁ near −3.5 and a small ε₂.", "From 0.84 eV to 1.00 eV the crystal is hyperbolic: ε₁ is negative for one polarisation and positive for another, and in both larger in size than ε₂. The loss matters least at 0.88 eV, where ε is −5.7 + 2.5i at 5° from c and 2.5 + 1.1i nearly perpendicular to the bc plane. Its lower end is set by the positive ε₁, and just beyond it ε is 1.4 + 1.4i nearly perpendicular to the bc plane. Its upper end is set by the negative ε₁, and just beyond it ε is −1.6 + 1.7i along b.", "Correlation, which makes the electrons of a narrow f band heavier, is left out, so the real plasma energies are probably lower. r²SCAN misplaces the f levels of uranium and Np, so the transitions from or to them are unreliable.", "The remaining notes are on the crystal's structure and ground state.", "The crystal's relaxation began in space group P2_1/c with 20 atoms in the primitive cell, and ended within 0.03 Å of the higher symmetry of space group C2/m.", "Started from a learned potential's guess instead, DFT relaxes the crystal into another form, with space group P2_1/c and 15.23 Å³ per atom, which is 4 meV per atom lower.", "Spin–orbit coupling takes the ground state's density of states at the Fermi level from 0.47 to 0.36 per eV per atom."]}, "run_times": {"this_property": ["r²SCAN single point with independent-particle optics (10 atoms, 420 k-points, 81 empty bands, k·p interpolation between the k-points): 15 min on 16 vCPUs (Intel Xeon)."]}}